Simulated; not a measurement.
{"formula": "BaCa3Si10O6N12", "space_group": "P1", "property": "effective masses", "method": {"name": "r²SCAN without spin–orbit coupling or phonons, as the bare bands' conductivity masses, averaged over each edge's carriers at 300 K", "program": "The DFT code and BoltzTraP2 26.3.1", "known_error": "In our tests against HSE06 with spin–orbit coupling, r²SCAN's mean masses were 8% off for the electrons of 12 semiconductors and 13% off for the holes of nine, which were mostly too light."}, "notes": ["A carrier's mass is the harmonic mean over directions.", "The distance to the next band is the least at one k-point, among the states within 0.1 eV of the edge.", "Values are capped at 50 mₑ. A heavier mass is only rough, and the interpolation's noise can make it far too light.", "Coordinates of k are in the reciprocal axes of the conventional cell.", "The remaining notes are on the crystal's structure and ground state.", "The gap in r²SCAN is typically 20 to 30% too narrow, by our tests."], "structure": {"cell": {"a": 4.841, "b": 7.093, "c": 12.474, "alpha": 73.11, "beta": 84.8, "gamma": 70.55}, "sites": [["Ba", "1a", 0.0068, 0.0006, 0.0006], ["Ca", "1a", 0.242, 0.5839, 0.5282], ["Ca", "1a", 0.5961, 0.9045, 0.5269], ["Ca", "1a", 0.9112, 0.2688, 0.4844], ["Si", "1a", 0.092, 0.6381, 0.2512], ["Si", "1a", 0.0998, 0.9005, 0.7291], ["Si", "1a", 0.2813, 0.316, 0.1203], ["Si", "1a", 0.2917, 0.4474, 0.8629], ["Si", "1a", 0.4733, 0.8647, 0.2696], ["Si", "1a", 0.4804, 0.151, 0.7097], ["Si", "1a", 0.6568, 0.5675, 0.1193], ["Si", "1a", 0.6676, 0.6975, 0.8622], ["Si", "1a", 0.8533, 0.1107, 0.2515], ["Si", "1a", 0.8602, 0.3809, 0.7306], ["O", "1a", 0.091, 0.8928, 0.5996], ["O", "1a", 0.0913, 0.5083, 0.3804], ["O", "1a", 0.4345, 0.7938, 0.4035], ["O", "1a", 0.4343, 0.2217, 0.5737], ["O", "1a", 0.775, 0.1112, 0.3797], ["O", "1a", 0.7777, 0.5247, 0.6017], ["N", "1a", 0.0171, 0.532, 0.1528], ["N", "1a", 0.0267, 0.6979, 0.8271], ["N", "1a", 0.2104, 0.1022, 0.2149], ["N", "1a", 0.2241, 0.3403, 0.7592], ["N", "1a", 0.2614, 0.2997, 0.9897], ["N", "1a", 0.419, 0.6869, 0.2119], ["N", "1a", 0.4397, 0.9093, 0.7579], ["N", "1a", 0.5575, 0.7187, 0.9885], ["N", "1a", 0.6349, 0.481, 0.8286], ["N", "1a", 0.6251, 0.3173, 0.1519], ["N", "1a", 0.8176, 0.8844, 0.2308], ["N", "1a", 0.8315, 0.1348, 0.7405]], "relaxed_in": "r²SCAN", "starting_structure": "a calculated one from the Materials Project"}, "values": {"electron_mass_mₑ": 0.93, "electron_masses_by_direction_mₑ": {"at 24° from [1−10]": 0.56, "along [110]": 0.79, "normal to the ab plane": 5.7}, "electron_density_of_states_mass_mₑ": 1.1, "effective_density_of_conduction_states_at_300_K_per_cm3": 2.8e+19, "conduction_bottom_at": "Γ", "distance_to_the_next_conduction_band_eV": 1.12, "hole_mass_mₑ": 2.2, "hole_masses_by_direction_mₑ": {"at 16° from the normal to the ac plane": 0.87, "along a": 4.4, "normal to the ab plane": "over 50"}, "hole_density_of_states_mass_mₑ": 3.3, "effective_density_of_valence_states_at_300_K_per_cm3": 1.5e+20, "valence_top_at": "zone-boundary point k = (0, 0.5, 0)", "distance_to_the_next_valence_band_eV": 0.37}, "ground_state": {"method": "r²SCAN", "program": "dft", "energy_above_hull_meV_per_atom": 4, "magnetic_order": "none"}, "notes_on_the_results": {"notes": ["Holes, whose edge lies at the zone-boundary point k = (0, 0.5, 0): 0.87 mₑ at 16° from the normal to the ac plane, 4.41 along a and 240 normal to the ab plane, with a harmonic mean of 2.17. Their density-of-states mass, with all bands and valleys, is 3.31 mₑ. At the edge's own wavevector, the next band lies 0.76 eV lower. Among the states within 0.1 eV of the edge, that vertical distance falls to about 0.37 eV."]}, "run_times": {"this_property": ["r²SCAN single point with band energies, 5 runs (32 atoms, 24 k-points): from 40 s (bands at 82 k-points) to 79 s (bands at 320 k-points) on 16 vCPUs (AMD EPYC), summing to 5.0 min.", "BoltzTraP2, band interpolation and Boltzmann transport (32 atoms, 3 bands, 614 irreducible k-points): 8 s on 4 vCPUs (Intel Xeon).", "Together these used 80 vCPU-minutes."]}}